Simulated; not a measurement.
{"formula": "NiCo2O6", "space_group": "C2/m", "property": "magnetic ordering temperature, exchange couplings and magnons", "method": {"name": "r²SCAN+U+rVV10 (U = 2.4 eV on Ni and 2.3 eV on Co) fit to collinear orders' energies, with a classical Monte Carlo", "program": "The DFT code and UppASD 6.0.2", "known_error": "On oxides and fluorides with a U it was mostly too low, and came within a quarter of the measured ordering temperature for 7 of 9 in our first test but only 1 of 11 in a second, where it gave 0.1 to 2 times the measured one, and it was far too high for a ferromagnetic iodide."}, "notes": ["These values belong to the calculated collinear order, which may well not be the real one, and another order would have others.", "The couplings are from the energies of collinear orders, with the relaxed crystal held. 20 runs were made, in cells of up to 18 atoms. The k-meshes have 54 to 120 points.", "The model leaves out anisotropy, which can hold a collinear order against a small gain.", "The Curie–Weiss temperature is much rougher than an ordering temperature, and can have the wrong sign where couplings compete.", "A coupling's neighbours are the number of such pairs that an atom of its first site has, on average.", "With the same couplings, quantum spins S would have mean-field and Curie–Weiss temperatures (S + 1)/S times as large as these classical ones.", "With a U the couplings and magnons may still be too strong. Classical spins order too low, which can hide that in the temperature.", "The remaining notes are on the crystal's structure and ground state.", "In our tests on oxides, the gap in r²SCAN with a U missed measured ones by 0.5 eV on average, and was about as often too wide as too narrow.", "r²SCAN+U+rVV10 can choose the wrong magnetic order, or give one to a crystal that really has none."], "caution": "Some of these results are doubtful; see the notes after them.", "values": {"neel_temperature_K": null, "mean_field_temperature_K": null, "curie_weiss_temperature_K": -59, "model_keeps_the_order": false, "magnon_bandwidth_meV": null, "mean_spins_with_what_they_induce_μB": {"Co": 1.0}, "chief_couplings": [{"pair": "Co–Co", "distance_Å": 2.8, "neighbours": 2, "spins": "half opposed", "J_meV": -4.02}, {"pair": "Co–Co", "distance_Å": 2.8, "neighbours": 2, "spins": "opposed", "J_meV": -3.87}, {"pair": "Co–Co", "distance_Å": 4.66, "neighbours": 2, "spins": "half opposed", "J_meV": 0.08}, {"pair": "Co–Co", "distance_Å": 4.66, "neighbours": 1, "spins": "parallel", "J_meV": 0.07}, {"pair": "Co–Co", "distance_Å": 4.84, "neighbours": 1, "spins": "opposed", "J_meV": -0.64}, {"pair": "Co–Co", "distance_Å": 5.43, "neighbours": 2, "spins": "opposed", "J_meV": -0.12}, {"pair": "Co–Co", "distance_Å": 5.43, "neighbours": 2, "spins": "opposed", "J_meV": -0.09}, {"pair": "Co–Co", "distance_Å": 5.58, "neighbours": 2, "spins": "parallel", "J_meV": 0.58}, {"pair": "Co–Co", "distance_Å": 6.11, "neighbours": 4, "spins": "parallel", "J_meV": 0.05}, {"pair": "Co–Co", "distance_Å": 6.11, "neighbours": 4, "spins": "half opposed", "J_meV": 0.04}, {"pair": "Co–Co", "distance_Å": 7.4, "neighbours": 4, "spins": "half opposed", "J_meV": -0.02}]}, "structure": {"cell": {"a": 11.899, "b": 2.794, "c": 5.43, "beta": 100.81}, "sites": [["Ni", "2a", 0, 0, 0], ["Co", "4i", 0.3338, 0, 0.6668], ["O", "4i", 0.1575, 0, 0.1032], ["O", "4i", 0.1748, 0, 0.5633], ["O", "4i", 0.4928, 0, 0.7712]], "relaxed_in": "r²SCAN+U+rVV10 (U = 2.4 eV on Ni and 2.3 eV on Co)", "starting_structure": "a calculated one from the Materials Project"}, "ground_state": {"method": "r²SCAN+U+rVV10", "program": "dft", "energy_above_hull_meV_per_atom": 185, "magnetic_order": "antiferromagnetic"}, "notes_on_the_results": {"notes": ["They are fitted to E = −Σ J e·e over pairs of unit vectors, so a positive J favours parallel spins. There are 11 couplings, out to 7.4 Å, which take in those of longer bonds. The fit has no separate term for 8 bonds within that reach, the shortest at 4.84 Å, so their couplings are either missing or taken in by others. The model lacks a coupling between spins two steps apart along a row of neighbours, at 5.6 Å, which no order in a merely doubled cell can show. The fit misses the energies by 0.01 meV per spin, where those energies span 13 meV per spin.", "All of one atom's couplings add up to: Co +10.2 meV. In such a sum each counts as positive where it favours this order. In the model, parallel spins lie 13 meV per spin above this order, with the structure held.", "Cooled in UppASD, the model ends in a spiral or canted state, 0.43 meV per spin below this order. That gain is 7.7% of the cooled state's energy. In that state the Co–Co pairs at 2.80 Å that are parallel in this order have a mean cosine of −0.21, and the Co–Co pairs at 2.80 Å that are opposed in this order have a mean cosine of −0.68.", "In a classical Monte Carlo (UppASD) the cooled state orders at 19 K, against 43 K in mean field. Since that state isn't the collinear order that was calculated, neither of its temperatures is given as a value."]}, "run_times": {"this_property": ["r²SCAN+U+rVV10 single point, 10 runs (18 atoms, 60 k-points, spin-polarised): 9 to 16 s each on 16 vCPUs (AMD EPYC), summing to 2.2 min.", "r²SCAN+U+rVV10 single point, 10 runs (spin-polarised): from 26 s (9 atoms, 120 k-points) to 66 s (18 atoms, 56 k-points) on 4 vCPUs (AMD EPYC), summing to 6.8 min.", "UppASD, classical Heisenberg Monte Carlo temperature scan with the model's ground state (4 spins and 52 couplings per cell, supercells of some thousands of spins): 67 s on 16 vCPUs (AMD EPYC).", "Together these used 80 vCPU-minutes."]}}